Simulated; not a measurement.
{"formula": "NaSr3OsO6", "space_group": "R-3c", "property": "electric field gradients and quadrupole couplings", "method": {"name": "r²SCAN", "program": "dft", "known_error": "These runs use the DFT code's usual PAW data, as the ground state did."}, "notes": ["The gradients are for atoms at rest. Vzz is the tensor's principal value of largest size. A coupling is the size of eQVzz/h, for the isotope's tabulated quadrupole moment Q (Stone, IAEA, INDC(NDS)-0833, 2021).", "Spin–orbit coupling is left out, which can move the gradients at and beside Os. In our tests it moved some heavy elements' by next to nothing, and Bi's in Bi₂Se₃ by over half.", "We haven't compared a gradient at Os with measurement, so the known error doesn't cover it.", "The gradients are those of the magnetic state, whose order, uneven filling of the orbitals or slight distortion can give a site a gradient or an asymmetry that the structure's symmetry forbids. Where it makes a site's atoms differ, the largest is given. An NQR line leaves out the hyperfine field of that order, which would split it.", "The gradient at Os depends on how its open d shell is filled, which spin–orbit coupling, left out here, can change. In our tests on four salts of Fe with nearly degenerate d orbitals, the splittings were mostly 1.6 to 3 times too large.", "The remaining notes are on the crystal's structure and ground state.", "With spin–orbit coupling a gap in r²SCAN is usually too narrow, so it needn't be nearer the real one than the gap without.", "The magnetic orders were compared without spin–orbit coupling, which is strong on Os, and can change which is lowest.", "r²SCAN can choose the wrong magnetic order, or give one to a crystal that really has none."], "caution": "The crystal's structure or ground state is in some doubt; see the notes after the results.", "values": {"sites": {"Na": {"Vzz_1e21_V_per_m2": -1.63, "asymmetry": 0.0, "isotope": "23Na", "quadrupole_coupling_size_MHz": 4.1, "highest_NQR_line_MHz": 2.05}, "Sr": {"Vzz_1e21_V_per_m2": -5.93, "asymmetry": 0.27, "isotope": "87Sr", "quadrupole_coupling_size_MHz": 43.7, "highest_NQR_line_MHz": 7.24}, "Os": {"Vzz_1e21_V_per_m2": -0.56, "asymmetry": 0.0, "Vzz_axis": "along c", "isotope": "189Os", "quadrupole_coupling_size_MHz": 11.6, "highest_NQR_line_MHz": 5.78}, "O": {"Vzz_1e21_V_per_m2": 5.94, "asymmetry": 0.15, "isotope": "17O", "quadrupole_coupling_size_MHz": 3.68, "highest_NQR_line_MHz": 1.1}}}, "structure": {"cell": {"a": 9.663, "c": 11.538}, "sites": [["Na", "6a", 0, 0, 0.25], ["Sr", "18e", 0.3564, 0, 0.25], ["Os", "6b", 0, 0, 0], ["O", "36f", 0.023, 0.1776, 0.4003]], "relaxed_in": "r²SCAN", "starting_structure": "a guess, made by putting other elements into another crystal's structure, and relaxing or resizing it with learned potentials"}, "ground_state": {"method": "r²SCAN", "program": "dft", "energy_above_hull_meV_per_atom": 0, "magnetic_order": "antiferromagnetic"}, "notes_on_the_results": {"notes": ["By Löwdin's projections in the DFT code, Os's d orbitals hold 5.77 electrons, and dxy + dx²−y² − (dxz + dyz)/2 − dz² is 0.00, with z along the axis of Vzz. These counts move charge from anions to cations, so they compare only between sites with like neighbours, and to about 0.03 electron. A positive imbalance makes Vzz more positive, but uneven p orbitals, which aren't counted, often outweigh it.", "The remaining notes are on the crystal's structure and ground state.", "Without a U, the gap in r²SCAN of a compound with moments on an open d shell can be several times too narrow."]}, "run_times": {"this_property": ["r²SCAN single point with electric field gradients (22 atoms, 128 k-points, spin-polarised): 2.0 min on 4 vCPUs (Intel Xeon).", "r²SCAN single point (22 atoms, 128 k-points, spin-polarised): 43 s on 16 vCPUs (Intel Xeon).", "Together these used 20 vCPU-minutes."]}}